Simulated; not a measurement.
{"material": "amorphous In₁₇Ge₁₅Se₆₈", "nominal_atomic_percent": {"Ge": 15.0, "In": 17.0, "Se": 68.0}, "how_its_cells_were_made": "A learned potential (a NEP) cooled 6 melts of about 100 atoms (starting temperature 1200 K) at 0.7 K/ps, under 0.3 GPa, and another, PET-MAD, annealed them. VASP, in r²SCAN+rVV10 without spin, then relaxed each glass's atoms and volume at 0 K. The melts were cooled under a load, which was chosen to bring six trial glasses near their measured densities. So fast a quench leaves more disorder than a real glass has, and the composition may really crystallise or unmix.", "cell": "Number 4 of 6. One cell's values scatter about the glass's.", "atoms_in_the_cell": {"Ge": 15, "In": 18, "Se": 70}, "structure": {"method": "A learned potential's quench, last relaxed in r²SCAN+rVV10 by our DFT code.", "cubic_cell_side_angstrom": 14.375, "positions_angstrom": {"Ge": [[7.23, 6.29, 3.13], [8.26, 7.5, 6.73], [12.74, 4.44, 6.53], [13.72, 1.27, 5.09], [2.41, 13.81, 12.27], [5.75, 12.97, 2.73], [7.64, 1.65, 8.65], [14.15, 13.85, 10.78], [11.87, 8.48, 12.99], [2.5, 2.74, 4.5], [9.23, 5.33, 1.09], [10.56, 3.34, 9.27], [0.46, 5.8, 3.9], [0.13, 6.39, 0.07], [1.48, 9.72, 3.24]], "In": [[12.5, 12.02, 3.83], [4.04, 2.61, 11.65], [13.05, 10.2, 9.99], [2.07, 13.13, 4.09], [2.07, 8.61, 8.48], [5.82, 4.79, 0.29], [2.85, 8.12, 11.97], [12.21, 8.69, 6.73], [13.76, 2.23, 13.71], [6.66, 13.49, 13.3], [12.1, 6.66, 9.72], [4.49, 11.23, 10.17], [5.4, 10.24, 6.42], [9.4, 10.07, 4.67], [5.34, 1.18, 5.12], [9.44, 12.39, 0.9], [9.33, 10.35, 11.94], [5.29, 6.89, 9.27]], "Se": [[4.31, 12.35, 12.67], [10.59, 10.56, 2.34], [11.81, 14.22, 2.64], [0.25, 11.51, 2.31], [5.13, 6.48, 2.09], [6.53, 13.3, 4.94], [8.37, 3.23, 10.2], [6.6, 6.47, 5.4], [2.36, 1.49, 13.34], [14.24, 8.13, 4.08], [2.08, 13.96, 9.93], [11.65, 4.52, 10.97], [2.83, 8.86, 1.45], [8.11, 4.9, 13.47], [1.23, 8.63, 14.09], [5.37, 2.29, 0.73], [13.42, 1.69, 10.83], [2.11, 10.26, 10.58], [8.8, 7.56, 1.89], [12.42, 7.44, 0.69], [5.83, 5.08, 11.12], [1.3, 5.27, 1.77], [2.91, 0.91, 6.02], [0.32, 4.96, 12.7], [2.76, 10.69, 4.98], [8.27, 4.17, 2.95], [9.36, 0.59, 7.5], [10.54, 2.38, 1.27], [5.23, 8.51, 12.88], [10.22, 7.51, 5.3], [11.21, 1.08, 9.15], [3.99, 5.08, 12.66], [6.56, 2.88, 6.86], [13.67, 6.38, 7.57], [4.62, 12.23, 7.82], [12.65, 4.86, 4.19], [11.81, 10.84, 12.85], [3.66, 13.91, 2.16], [5.66, 10.65, 2.19], [4.59, 3.88, 7.81], [6.07, 9.15, 10.76], [10.88, 8.86, 9.04], [11.45, 4.49, 0.76], [6.2, 0.22, 9.91], [0.35, 12.78, 12.87], [0.68, 1.92, 3.17], [2.49, 6.5, 9.96], [9.81, 1.5, 13.57], [12.67, 12.66, 9.44], [11.34, 11.22, 6.03], [11.43, 1.18, 4.54], [10.43, 4.38, 7.11], [7.93, 6.4, 8.74], [0.04, 9.92, 7.61], [6.71, 9.84, 4.08], [8.22, 13.82, 10.98], [4.16, 7.99, 7.06], [7.46, 14.14, 1.47], [9.75, 7.78, 12.32], [2.08, 4.96, 5.43], [14.32, 13.41, 5.65], [8.74, 11.8, 9.86], [3.52, 2.19, 9.1], [14.04, 2.53, 7.09], [13.72, 8.03, 11.42], [10.89, 13.77, 13.55], [7.67, 11.03, 13.8], [4.63, 3.09, 3.52], [7.96, 9.84, 7.15], [6.23, 1.78, 12.91]]}}, "density": {"method": "The volume that VASP's r²SCAN+rVV10 gave after the learned potential's quench.", "known_error": "It was about 4% under the measured density in 32 chalcogenide glasses and films.", "g_per_cm3": 4.85}, "thermal_conductivity": {"method": "Calculated by the harmonic theory of Allen and Feldman, in r²SCAN+rVV10 without spin, by our plane-wave PAW DFT code. That relaxed the cell's atoms again at its volume, to 0.003 eV/Å, and found its force constants by perturbation theory, at 300 eV and Γ. They were interpolated to 4×4×4 wavevectors, with the long-ranged forces of the Born charges. A mode's diffusivity sums its couplings to the others by the heat flux, and we gave that sum's delta function a Gaussian's standard deviation of 0.39 meV, which is four spacings of the lower half of the modes. The modes have Bose–Einstein statistics, and the structure is frozen at every temperature. Anharmonicity, the long free paths of sound waves, any electrons' heat and a film's interfaces are left out.", "known_error": "It usually reads low, and it failed its check on changes. For about 35 chalcogenide glasses and films at room temperature, it gave a median of about 0.75 of the measured value, and 0.6 to 1.15 for eight in ten. Most bulk selenides read about 0.7, as did Ge₂Sb₂Te₅, the best-measured film, while one laboratory's films and two Te-rich glasses mostly read high. It followed the changes among bulk Ge–Ga–Se glasses, but among like tellurides it did worse than assuming none. Other temperatures are unchecked, and many such glasses soften or crystallise below 600 K.", "at_300_k_w_per_m_k": 0.167, "along_x_y_and_z_at_300_k_w_per_m_k": [0.172, 0.179, 0.15], "by_temperature_w_per_m_k": {"100 K": 0.149, "150 K": 0.159, "200 K": 0.163, "250 K": 0.165, "300 K": 0.167, "400 K": 0.168, "500 K": 0.168, "600 K": 0.169}}, "dielectric_response": {"method": "Perturbation theory in r²SCAN+rVV10 by our DFT code, on one shifted k-point, with the ions' part from the harmonic modes at Γ. One soft mode can dominate that part in a cell.", "known_error": "These weren't checked against measurements, and defect levels in a quenched cell's gap can inflate them. In 99 chalcogenide cells the electronic constant was a median 6% above that of a method in VASP, and the static one 9%.", "electronic_dielectric_constant": 7.65, "static_dielectric_constant": 14.7, "mean_born_charges_e": {"Ge": 2.59, "In": 2.95, "Se": -1.31}}, "run_times": ["r²SCAN+rVV10 relaxation, perturbation theory with a field and Allen–Feldman sums in our DFT code (103 atoms): 1,023 s on 16 vCPUs (AMD EPYC)."]}